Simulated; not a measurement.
{"formula": "LaOF", "space_group": "R-3m", "property": "point defect", "of": {"defect": "F vacancy"}, "method": {"name": "HSE06 supercell at one k-point, with the atoms held where r²SCAN left them after a search in PBEsol, and corrected for its size", "program": "VASP 6.6.1, with our DFT code for the band gap and the permittivities, and pydefect 0.10.1 for the correction", "known_error": "Seven anion vacancies' levels were 0.5 eV from measured ones on average."}, "notes": ["Charges from +1 to −1 were calculated, in a supercell of 66 atoms whose images lie 10.7 Å apart. There, at one mean-value k-point, away from Γ, VASP relaxed six defect structures with PBEsol, and then, with r²SCAN, the best at each charge that the defect held. A relaxation stops, often at its first step in the second functional, once it is predicted to gain under 4 meV more in the first or 8 meV in the second, and that gain is counted. One that runs out of steps may have up to 50 meV left. The size correction (after Kumagai and Oba) uses a static permittivity of 12.7 to 14.7 by axis.", "The remaining notes are on the crystal's structure and ground state.", "The gap in r²SCAN is typically 20 to 30% too narrow, by our tests."], "caution": "Some of these results are doubtful; see the notes after them.", "structure": {"cell": {"a": 4.049, "c": 20.224}, "sites": [["La", "6c", 0, 0, 0.2419], ["O", "6c", 0, 0, 0.1228], ["F", "6c", 0, 0, 0.3706]], "relaxed_in": "r²SCAN", "starting_structure": "a calculated one from the Materials Project"}, "values": {"host_band_gap_eV": 5.85, "stable_charges": [1, 0, -1], "transition_levels": [{"charges": "+1/0", "above_valence_band_eV": 4.44, "below_conduction_band_eV": 1.42}, {"charges": "0/-1", "above_valence_band_eV": 5.36, "below_conduction_band_eV": 0.49}]}, "ground_state": {"method": "r²SCAN", "program": "our DFT code", "energy_above_hull_meV_per_atom": 0, "magnetic_order": "none"}, "notes_on_the_results": {"notes": ["VASP then ran HSE06 on three of the defect's structures and on the perfect cell, with the atoms held. Those are the states that were stable in r²SCAN or might become so, and the hybrid hasn't tested any other charge. The valence-band top is the perfect cell's highest level, moved by r²SCAN's step from its k-point to the true top, and the gap of 5.9 eV is HSE06's by our DFT code.", "As the Fermi level rises through the gap, the defect's charge goes from +1 to 0, then −1. (+1/0) lies 4.44 eV above the valence-band top and 1.42 eV below the conduction-band bottom. (0/−1) lies 5.36 eV above the valence-band top and 0.49 eV below the conduction-band bottom.", "Counting from the valence-band top, the study from r²SCAN's energies, in the same gap, has (+1/0) at 4.28 eV; (0/−1) at 5.30 eV.", "At a charge of +1, its 4 nearest La (at first 2.59 Å away) move about 0.1 Å outwards, its 3 nearest F (at first 2.78 Å away) move about 0.2 Å inwards, and its 3 nearest O (at first 2.91 Å away) move about 0.1 Å inwards. At a charge of 0, with one unpaired electron and 81% of the atoms' spin on four La, its 4 nearest La (at first 2.59 Å away) move by under 0.05 Å on average, its 3 nearest F (at first 2.78 Å away) move by under 0.05 Å on average, and its 3 nearest O (at first 2.91 Å away) move by under 0.05 Å on average. At a charge of −1, its 4 nearest La (at first 2.59 Å away) move about 0.05 Å inwards, its 3 nearest F (at first 2.78 Å away) move about 0.05 Å outwards, and its 3 nearest O (at first 2.91 Å away) move about 0.05 Å outwards.", "Much of the conduction-band bottom lies on La, whose 4f levels r²SCAN misplaces, so the defect's levels are less sure than usual.", "HSE06 often makes so wide a gap too narrow, by a few tenths of an eV or, in the widest, by over 2 eV, so levels may lie further from one edge or both than is given, and one just inside the true gap may be missed."]}, "run_times": {"this_property": ["Our DFT code, r²SCAN single point (6 atoms, 108 k-points): 5 s on 4 vCPUs (AMD EPYC).", "Our DFT code, HSE06 single point with band energies (6 atoms, 64 k-points, bands at 1 k-point): 16 s on 16 vCPUs (AMD EPYC).", "Our DFT code, r²SCAN single point with band energies (6 atoms, 196 k-points, bands at 4 k-points): 5 s on 4 vCPUs (AMD EPYC).", "Our DFT code, r²SCAN DFPT Γ-point phonons, permittivity and Born charges with their ground state (6 atoms, 108 k-points, further k-points of its own for the field's response): 23 s on 4 vCPUs (AMD EPYC).", "pydefect, finite-size charge corrections, 7 runs: 2 s each on 4 vCPUs, summing to 14 s.", "Its runs, timed or not, include those on the perfect crystal, and the semilocal search for the defect's structures."]}}